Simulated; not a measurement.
{"formula": "Sr3Ni2Si3", "space_group": "Cmcm", "property": "optical response and colour of a metal", "method": {"name": "r²SCAN", "program": "dft", "known_error": "In our tests on 21 metals, its reflectance near 633 nm missed the measured one by 4 percentage points in the median, but by 19 to 28 in copper, TiN and AuAl₂, and in an earlier test by 38 in VN."}, "notes": ["The spectrum is that of independent particles, without local fields or spin–orbit coupling. The free electrons' damping isn't calculated, but taken as 0.1 eV. The transitions between bands are smeared by 0.1 eV, and their lifetimes, which would smooth peaks and dips, are left out.", "A reflectance is a flat surface's at normal incidence, and the colour is that of its mirror reflection in daylight. They and ε are means over polarisations. The film is free-standing and has that mean ε, and the sunlight is AM1.5G. The sphere is far smaller than the wavelength, and a value for a range is a mean over photon energy.", "The lowest plasmon is taken as the first energy at which ε₁ rises through zero with an ε₂ under 2, or under 5 if that zero is sharp. The strongest peak of energy loss can lie far higher. Over 8 eV ε₁ often grazes zero, so the plasmon can be many eV wide, and another zero could have counted. Its energy hasn't been tested against measurement."], "caution": "The crystal's structure or ground state is in some doubt; see the notes after the results.", "values": {"unscreened_plasma_energy_of_free_electrons_eV": 3.08, "least_unscreened_plasma_energy_over_polarisations_eV": 1.5, "polarisation_of_plasmon_and_onset": "along a", "lowest_plasmon_eV": 12.96, "interband_onset_eV": null, "reflectance_percent": {"450 nm": 40, "550 nm": 40, "633 nm": 45, "650 nm": 45}, "permittivity_at_633_nm": {"ε1": -0.47, "ε2": 10}, "interband_ε2": {"0.5 eV": 49, "0.75 eV": 30, "1 eV": 20, "1.25 eV": 16, "1.5 eV": 11, "2 eV": 9.9, "3 eV": 6.9, "5 eV": 6.2}, "plasmonic_quality_−ε1/ε2_at_633_nm": 0.05, "colour_CIELAB": {"L*": 70, "a*": 4, "b*": 3, "C*": 5}, "sunlight_absorbed_by_an_opaque_piece_percent": 49, "daylight_through_a_10_nm_film_percent": 44, "width_of_hyperbolic_range_eV": 0.0, "absorption_of_a_small_sphere_in_water_um2_per_um3": {"400 to 700 nm": 24, "700 to 1350 nm": 9.0}, "mean_interband_ε2_from_800_to_2500_nm": 23}, "structure": {"cell": {"a": 4.082, "b": 11.495, "c": 15.044}, "sites": [["Sr", "4c", 0, 0.1506, 0.25], ["Sr", "8f", 0, 0.4486, 0.1056], ["Ni", "8f", 0, 0.2539, 0.6068], ["Si", "4c", 0, 0.8448, 0.25], ["Si", "8f", 0, 0.191, 0.0386]], "relaxed_in": "r²SCAN", "starting_structure": "a guess, made by putting other elements into a known structure and scaling its cell"}, "ground_state": {"method": "r²SCAN", "program": "dft", "energy_above_hull_meV_per_atom": 129, "magnetic_order": "none"}, "notes_on_the_results": {"notes": ["The free electrons' plasma energy is 3.08 eV (4.2 along a, 1.5 along b and 3.0 along c). The plasmon is given for light polarised along a, where the crystal conducts best. That polarisation's ε₁ first rises through zero at 3.81 eV, but with an ε₂ of 5.8 that is too damped to count as a plasmon. The lowest zero that is sharp, or has little loss, is the plasmon at 12.96 eV.", "For light polarised along a, the ε₂ of the transitions between bands is already over 1 at 0.3 eV, the lowest energy that is looked at, so no onset is given. A clear window, in which it stays under 1 just above the plasmon, is looked for only where the plasmon lies under 5 eV.", "At 633 nm, by axis, ε is −4.3 + 11i along a, 4.0 + 10i along b and −1.2 + 9.7i along c. Depending on the polarisation, it reflects 53% along a, 37% along b and 44% along c, a contrast of 17 points by the unrounded values.", "The absorption of a small sphere of it in water has no strong, clear peak between 0.5 and 5 eV, but rises to 66 μm² per μm³ by 5 eV. The sphere's plasmon needs ε₁ near −3.5 and a small ε₂.", "From 0.86 eV to 3.81 eV, ε₁ is negative for one polarisation and positive for another, and that is the widest of several such stretches. But to count as hyperbolic it has to be larger in size than ε₂ in both, and no such range is 0.05 eV wide. Within that stretch it comes nearest at 1.64 eV, where ε is −4.4 + 13i along a, 4.5 + 8.6i along b and −5.4 + 10i along c.", "The remaining notes are on the crystal's structure and ground state.", "The crystal's relaxation moved far from the starting structure."]}, "run_times": {"this_property": ["r²SCAN single point with independent-particle optics (16 atoms, 192 k-points, 230 bands, k·p interpolation between the k-points): 96 s on 16 vCPUs (AMD EPYC)."]}}